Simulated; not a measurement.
{"formula": "ScRh5In4", "space_group": "P4/mmm", "property": "optical response and colour of a metal", "method": {"name": "r²SCAN", "program": "dft", "known_error": "In our tests on 21 metals, its reflectance near 633 nm missed the measured one by 4 percentage points in the median, but by 19 to 28 in copper, TiN and AuAl₂, and in an earlier test by 38 in VN."}, "notes": ["The spectrum is that of independent particles, without local fields or spin–orbit coupling. The free electrons' damping isn't calculated, but taken as 0.1 eV. The transitions between bands are smeared by 0.1 eV, and their lifetimes, which would smooth peaks and dips, are left out.", "A reflectance is a flat surface's at normal incidence, and the colour is that of its mirror reflection in daylight. They and ε are means over polarisations. The film is free-standing and has that mean ε, and the sunlight is AM1.5G. The sphere is far smaller than the wavelength, and a value for a range is a mean over photon energy.", "The lowest plasmon is taken as the first energy at which ε₁ rises through zero with an ε₂ under 2, or under 5 if that zero is sharp. The strongest peak of energy loss can lie far higher. Over 8 eV ε₁ often grazes zero, so the plasmon can be many eV wide, and another zero could have counted. Its energy hasn't been tested against measurement."], "structure": {"cell": {"a": 3.228, "c": 15.793}, "sites": [["Sc", "1a", 0, 0, 0], ["Rh", "1d", 0.5, 0.5, 0.5], ["Rh", "2h", 0.5, 0.5, 0.0988], ["Rh", "2h", 0.5, 0.5, 0.2999], ["In", "2g", 0, 0, 0.1993], ["In", "2g", 0, 0, 0.3998]], "relaxed_in": "r²SCAN", "starting_structure": "a calculated one from the Alexandria database"}, "values": {"unscreened_plasma_energy_of_free_electrons_eV": 3.82, "least_unscreened_plasma_energy_over_polarisations_eV": 2.91, "polarisation_of_plasmon_and_onset": "across c", "lowest_plasmon_eV": 12.69, "interband_onset_eV": null, "reflectance_percent": {"450 nm": 42, "550 nm": 47, "633 nm": 50, "650 nm": 50}, "permittivity_at_633_nm": {"ε1": 1.0, "ε2": 17}, "interband_ε2": {"0.5 eV": 29, "0.75 eV": 38, "1 eV": 32, "1.25 eV": 23, "1.5 eV": 18, "2 eV": 16, "3 eV": 10, "5 eV": 13}, "colour_CIELAB": {"L*": 74, "a*": 1, "b*": 5, "C*": 5}, "sunlight_absorbed_by_an_opaque_piece_percent": 47, "daylight_through_a_10_nm_film_percent": 30, "width_of_hyperbolic_range_eV": 0.0, "absorption_of_a_small_sphere_in_water_um2_per_um3": {"400 to 700 nm": 18, "700 to 1350 nm": 6.6}, "mean_interband_ε2_from_800_to_2500_nm": 29}, "ground_state": {"method": "r²SCAN", "program": "dft", "energy_above_hull_meV_per_atom": 40, "magnetic_order": "none"}, "notes_on_the_results": {"notes": ["The free electrons' plasma energy is 3.82 eV (4.2 across c and 2.9 along c). The plasmon is given for light polarised across c, where the crystal conducts best. That polarisation's ε₁ first rises through zero at 1.64 eV, but with an ε₂ of 16 that is too damped to count as a plasmon. The lowest zero that is sharp, or has little loss, is the plasmon at 12.69 eV.", "Up to 8 eV, the mean ε₂ of the transitions between bands has local peaks of 13 at 5.0 eV and 9.3 at 6.8 eV. For light polarised across c, the ε₂ of the transitions between bands is already over 1 at 0.3 eV, the lowest energy that is looked at, so no onset is given. A clear window, in which it stays under 1 just above the plasmon, is looked for only where the plasmon lies under 5 eV.", "At 633 nm, by axis, ε is 1.7 + 17i across c and −0.26 + 18i along c. Depending on the polarisation, it reflects 49% across c and 52% along c, a contrast of 3 points.", "The absorption of a small sphere of it in water has no strong, clear peak between 0.5 and 5 eV, but rises to 37 μm² per μm³ by 5 eV. The sphere's plasmon needs ε₁ near −3.5 and a small ε₂.", "From 1.91 eV to 2.22 eV, ε₁ is negative for one polarisation and positive for another, and that is the widest of several such stretches. But to count as hyperbolic it has to be larger in size than ε₂ in both, and no such range is 0.05 eV wide. Within that stretch it comes nearest at 2.08 eV, where ε is 0.87 + 16i across c and −0.90 + 16i along c."]}, "run_times": {"this_property": ["r²SCAN single point with independent-particle optics (10 atoms, 392 k-points, 158 bands, k·p interpolation between the k-points): 3.1 min on 4 vCPUs (AMD EPYC)."]}}